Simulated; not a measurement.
{"material": "amorphous Si₆₁B₃₃H₆ at 2.066 g/cm³", "family": "covalent amorphous films", "design": {"base": "Si", "second": "H", "second_percent": 6, "third": "B", "third_percent": 33, "fourth": null, "fourth_percent": 0, "packing": 89}, "nominal_atomic_percent": {"B": 33.0, "H": 6.0, "Si": 61.0}, "method": "One cell of this glass, which learned potentials quenched from the melt and DFT then relaxed. One cell's values scatter about the glass's. Springs hindered gas molecules from forming while it was hot, and where there is Si they also hinder any O from bonding to C or H. The density is an input. So fast a quench leaves far more dangling bonds than a real film has, and the composition may really crystallise or unmix. VASP then calculated the cells in r²SCAN+rVV10 at one k-point, without spin. A cell counts as relaxed if no force is over 0.15 eV/Å. A learned potential proposes how the ions follow a strain or a field, and directions in which it slides are pinned. That can leave one cell's modulus a fifth too high. The moduli are Voigt's averages, an upper bound. Neighbours are counted within 0.4 Å of the sum of their covalent radii but not across four-membered rings, and their means are over the atoms other than hydrogen. The mean bond length averages each kind of bond's median, and leaves out bonds to hydrogen. The formation energy is from the elements' crystals and molecules, whose runs had their own cutoff and k-meshes, with no correction. The electrons' responses are plain r²SCAN's. The spectrum is of independent electrons on a finer mesh, with the empty bands raised by HSE06's shift. The index is at 633 nm, from ε∞ in a finite field, with that spectrum's dispersion. A defect's absorption can pull a cell's index below √ε∞.", "check_against_measurements": {"summary": "Against measurements on deposited films, at their measured densities, this method's mean error, and its root-mean-square error in a change, were: Young's modulus 15% high and 31% (9 cases, and 4 with no value); index 31% high and 76% (10 cases, and 7 with no value); dielectric constant κ 4% low and 23% (13 cases, and 1 with no value). Over amorphous materials of all sorts, they were 1% high and 2% for 50 bond lengths, and 1% high and 13% for 53 coordination numbers. The index did no better than predicting no change. No formation energy or thermal conductivity was compared.", "properties": {"Young's modulus": {"bar": "missed, with an error in a change of 31%, against a bar of 22% and 143% for predicting no change", "least_change_taken_as_resolved": "37%"}, "dielectric constant κ": {"bar": "missed, with an error in a change of 23%, against a bar of 15% and 40% for predicting no change", "least_change_taken_as_resolved": "27%"}, "mean bond length": {"bar": "missed, with an error in a change of 2.7% among films, against a bar of 2% and 22% for predicting no change", "least_change_taken_as_resolved": "4%"}, "mean coordination number": {"bar": "missed, with an error in a change of 13% (15% among films), against a bar of 10% and 69% for predicting no change", "least_change_taken_as_resolved": "17%"}}, "failed": {"refractive index": "an error in a change of 76%, against a bar of 3.5% and 18% for predicting no change"}}, "doubts": ["Its gap in r²SCAN is under 0.25 eV on the spectrum's finer mesh, and defect levels often inflate such a cell's ε∞, which here is 15.3."], "atoms_in_the_cell": {"B": 34, "H": 6, "Si": 63}, "density_g_per_cm3": 2.066, "youngs_modulus_gpa": 114.999, "mean_coordination": 4.515, "mean_bond_length_angstrom": 2.134, "formation_energy_ev_per_atom": 0.271, "pressure_gpa": -4.022, "bulk_modulus_gpa": 63.151, "shear_modulus_gpa": 48.057, "electronic_dielectric_constant": 15.298, "hse06_gap_between_levels_at_gamma_ev": 0.633, "failures": [], "structure_from_the_learned_potential": {"cubic_cell_side_angstrom": 11.987, "positions_angstrom": {"B": [[11.208, 5.075, 3.558], [2.539, 11.896, 6.786], [10.93, 5.959, 4.969], [1.739, 6.874, 3.449], [2.14, 2.315, 9.586], [5.103, 5.945, 1.699], [9.529, 5.33, 3.846], [11.295, 11.311, 5.613], [10.987, 3.513, 10.026], [0.396, 5.891, 6.057], [1.553, 2.853, 11.131], [0.901, 1.363, 10.414], [2.869, 10.624, 5.516], [4.362, 9.85, 5.765], [4.433, 7.47, 1.405], [0.767, 5.5, 2.595], [11.585, 2.945, 8.364], [11.842, 0.935, 5.664], [1.481, 4.598, 5.295], [1.367, 3.251, 8.313], [2.147, 5.193, 3.724], [1.618, 1.283, 5.928], [0.422, 4.195, 10.96], [2.708, 0.271, 5.022], [0.722, 1.649, 8.742], [1.761, 6.28, 5.041], [0.222, 4.461, 9.114], [1.125, 0.728, 4.351], [1.808, 4.04, 9.826], [1.903, 11.086, 4.038], [11.293, 1.799, 9.757], [11.844, 2.491, 11.311], [0.7, 4.085, 3.692], [11.712, 4.37, 5.204]], "H": [[10.422, 0.983, 9.699], [2.725, 4.797, 9.851], [8.69, 0.891, 0.395], [2.251, 2.849, 0.095], [9.73, 5.986, 5.307], [8.743, 10.254, 9.054]], "Si": [[6.513, 9.078, 8.204], [0.248, 11.158, 0.956], [8.334, 6.85, 3.207], [9.84, 9.254, 9.263], [4.118, 4.847, 3.215], [5.688, 10.932, 7.016], [4.495, 1.218, 0.188], [4.518, 4.098, 0.961], [6.874, 7.518, 4.957], [3.085, 8.361, 9.112], [5.467, 9.173, 0.757], [4.562, 6.8, 10.127], [9.024, 3.892, 10.074], [1.025, 11.362, 10.731], [5.871, 5.431, 8.612], [10.7, 9.419, 1.281], [7.463, 2.133, 2.855], [7.187, 5.862, 1.289], [0.206, 7.527, 4.579], [3.111, 8.211, 2.705], [5.477, 3.062, 8.392], [1.047, 2.206, 2.931], [2.239, 3.159, 6.484], [5.626, 4.482, 4.967], [9.353, 10.426, 5.383], [4.456, 8.343, 7.111], [3.47, 6.086, 0.128], [4.561, 2.802, 6.17], [6.189, 8.472, 10.569], [4.355, 1.215, 4.316], [11.576, 1.575, 1.164], [8.117, 5.91, 9.329], [5.113, 8.942, 4.141], [3.951, 10.911, 0.454], [7.782, 2.882, 8.363], [2.255, 10.425, 2.156], [1.734, 10.002, 7.264], [8.19, 3.768, 0.29], [0.0, 10.116, 9.04], [5.502, 6.304, 6.45], [6.281, 2.587, 0.838], [0.807, 7.92, 9.493], [4.06, 1.778, 9.778], [10.95, 2.698, 6.342], [6.714, 10.031, 2.666], [8.291, 8.556, 6.588], [0.591, 0.204, 7.407], [3.405, 2.286, 2.26], [6.445, 0.22, 3.736], [9.026, 9.232, 3.125], [3.958, 11.903, 8.337], [3.187, 10.505, 10.18], [9.809, 8.356, 11.422], [11.88, 6.206, 8.057], [8.583, 2.328, 6.234], [0.662, 9.837, 5.148], [0.023, 7.613, 11.781], [9.244, 1.9, 1.367], [9.637, 7.218, 8.031], [7.578, 0.058, 5.791], [7.949, 3.86, 4.451], [7.861, 7.088, 11.36], [0.955, 5.588, 0.522]]}}, "structure_relaxed_by_dft": {"cubic_cell_side_angstrom": 11.987, "positions_angstrom": {"B": [[11.035, 4.936, 3.729], [2.53, 11.857, 6.795], [10.874, 5.98, 5.103], [1.814, 6.88, 3.45], [2.155, 2.335, 9.591], [5.117, 5.909, 1.681], [9.393, 5.174, 3.696], [11.324, 11.357, 5.572], [10.997, 3.534, 10.035], [0.41, 5.928, 6.1], [1.567, 2.864, 11.139], [0.911, 1.371, 10.426], [2.943, 10.649, 5.503], [4.402, 9.841, 5.738], [4.496, 7.446, 1.459], [0.93, 5.562, 2.575], [11.588, 2.965, 8.381], [11.847, 1.015, 5.653], [1.472, 4.611, 5.315], [1.367, 3.276, 8.322], [2.183, 5.182, 3.774], [1.62, 1.321, 5.928], [0.426, 4.197, 10.98], [2.684, 0.288, 5.017], [0.725, 1.669, 8.762], [1.733, 6.283, 5.034], [0.229, 4.479, 9.131], [1.111, 0.761, 4.354], [1.815, 4.059, 9.842], [1.948, 11.11, 3.973], [11.295, 1.81, 9.772], [11.85, 2.504, 11.327], [0.63, 4.16, 3.659], [11.724, 4.41, 5.311]], "H": [[10.418, 0.992, 9.719], [2.731, 4.829, 9.871], [8.701, 0.812, 0.419], [2.272, 2.868, 0.107], [9.841, 6.228, 5.658], [8.754, 10.301, 9.019]], "Si": [[6.498, 9.037, 8.192], [0.235, 11.162, 0.933], [8.302, 6.797, 3.187], [9.809, 9.265, 9.26], [4.12, 4.776, 3.218], [5.712, 10.921, 7.021], [4.511, 1.178, 0.176], [4.528, 4.064, 0.973], [6.849, 7.498, 4.937], [3.103, 8.332, 9.142], [5.556, 9.146, 0.769], [4.569, 6.797, 10.147], [9.033, 3.89, 10.099], [1.064, 11.363, 10.718], [5.824, 5.435, 8.593], [10.72, 9.39, 1.252], [7.436, 2.089, 2.844], [7.198, 5.816, 1.256], [0.118, 7.487, 4.449], [3.138, 8.258, 2.677], [5.463, 3.065, 8.404], [0.99, 2.241, 2.906], [2.249, 3.183, 6.494], [5.636, 4.493, 4.949], [9.384, 10.401, 5.373], [4.428, 8.358, 7.102], [3.491, 6.024, 0.139], [4.566, 2.815, 6.169], [6.203, 8.447, 10.547], [4.372, 1.209, 4.303], [11.549, 1.562, 1.157], [8.09, 5.868, 9.248], [5.141, 8.957, 4.096], [4.001, 10.863, 0.425], [7.77, 2.938, 8.39], [2.274, 10.446, 2.088], [1.527, 10.04, 7.155], [8.2, 3.739, 0.285], [11.986, 10.067, 9.081], [5.436, 6.321, 6.434], [6.28, 2.573, 0.814], [0.841, 7.917, 9.555], [4.062, 1.742, 9.768], [10.924, 2.745, 6.37], [6.764, 10.031, 2.65], [8.282, 8.525, 6.568], [0.606, 0.284, 7.383], [3.366, 2.243, 2.272], [6.449, 0.191, 3.736], [9.053, 9.181, 3.124], [3.971, 11.872, 8.343], [3.212, 10.487, 10.178], [9.772, 8.326, 11.393], [11.875, 6.251, 8.112], [8.58, 2.369, 6.229], [0.652, 9.853, 4.986], [11.981, 7.665, 11.844], [9.227, 1.867, 1.361], [9.621, 7.229, 8.041], [7.603, 0.062, 5.799], [7.894, 3.811, 4.413], [7.85, 7.029, 11.315], [0.953, 5.623, 0.502]]}}, "run_times": ["melt and quenches on learned NEPs in LAMMPS, and an anneal on PET-MAD-S 1.6, 6 runs (103 to 106 atoms): 4,582 to 8,943 s each on 4 vCPUs (AMD EPYC).", "r²SCAN+rVV10 relaxation in VASP, 6 runs (103 to 106 atoms): 464 to 913 s each on 16 vCPUs (AMD EPYC, Intel Xeon).", "r²SCAN response to a field in VASP, 2 runs (103 atoms): 1,219 to 1,309 s each on 16 vCPUs (AMD EPYC).", "r²SCAN+rVV10 force constants in VASP, 2 runs (103 atoms): 355 to 421 s each on 16 vCPUs (AMD EPYC).", "r²SCAN+rVV10 elastic constants in VASP, 6 runs (103 to 106 atoms): 536 to 1,253 s each on 16 vCPUs (AMD EPYC, Intel Xeon).", "HSE06 levels in VASP, 4 runs (103 to 106 atoms): 74 to 94 s each on 16 vCPUs (AMD EPYC).", "r²SCAN optical spectrum in VASP, 4 runs (103 to 106 atoms): 361 to 563 s each on 16 vCPUs (AMD EPYC, Intel Xeon).", "r²SCAN response to a field in VASP, with no result, 2 runs: 129 to 2,257 s each on 16 vCPUs (Intel Xeon)."]}